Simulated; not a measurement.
{"formula": "SrCaLaSbO6", "space_group": "Pc", "property": "Pockels effect", "method": {"name": "r²SCAN perturbation theory for χ⁽²⁾, the Raman tensors, the Born charges and the vibrations at Γ, in a clamped cell at 0 K and at low optical frequency", "program": "The DFT code, with our own scripts for combining those by Veithen, Gonze and Ghosez's formula", "known_error": "In our tests on ten bulk crystals with gaps over 1.5 eV in r²SCAN, a main entry was typically 16% from the measured one and 0.6 to 1.3 times it, but three or four times off against films of AlN and GaN, and other entries were rougher."}, "notes": ["r is in Voigt's notation, with x along a, y along b and z normal to both. Symmetry gives the entries that aren't listed, and all change sign in the inverted crystal.", "Each largest value is over all polarisations of the light and directions of the field. The field's sense, which isn't given, is the one that makes r positive, and its parts' signs follow that.", "A field E changes the refractive index n by −n³rE/2.", "The electrons' and the ions' parts are given for the six largest entries only.", "The values leave out spin–orbit coupling.", "The remaining notes are on the crystal's structure and ground state.", "The gap in r²SCAN is typically 20 to 30% too narrow, by our tests."], "structure": {"cell": {"a": 5.767, "b": 5.931, "c": 10.051, "beta": 124.88}, "sites": [["Sr", "2a", 0, 0.2077, 0], ["Ca", "2a", 0.2615, 0.2449, 0.7501], ["La", "2a", 0.5228, 0.3019, 0.4978], ["Sb", "2a", 0.7616, 0.2488, 0.2505], ["O", "2a", 0.0984, 0.2163, 0.4804], ["O", "2a", 0.4425, 0.291, 0.0194], ["O", "2a", 0.5315, 0.0674, 0.3018], ["O", "2a", 0.6254, 0.481, 0.8066], ["O", "2a", 0.878, 0.0326, 0.6934], ["O", "2a", 0.9918, 0.4433, 0.2071]], "relaxed_in": "r²SCAN", "starting_structure": "a calculated one from the Alexandria database"}, "values": {"largest_r_pm_per_V": 2.97, "largest_n3r_pm_per_V": 22.0, "largest_n3r_over_the_permittivity_along_the_field_pm_per_V": 1.33, "of_the_largest_r": {"light_polarised": "at θ = 55° from z and φ = 73° from x", "field": "at θ = 51° from z and φ = 89° from x", "electrons_part_pm_per_V": 0.69, "ions_part_pm_per_V": 2.28, "clamped_permittivity_along_the_field": 16.8, "vibrations_that_give_most": [{"frequency_cm-1": 149, "part_pm_per_V": 0.46, "kinetic_energy": "53% on La, 30% on Sr and 13% on O"}]}, "of_the_largest_n3r_over_the_permittivity": {"light_polarised": "at θ = 55° from z and φ = 70° from x", "field": "at θ = 60° from z and φ = 95° from x", "refractive_index": 1.948, "r_pm_per_V": 2.94, "electrons_part_pm_per_V": 0.69, "ions_part_pm_per_V": 2.25, "clamped_permittivity_along_the_field": 16.4, "vibrations_that_give_most": [{"frequency_cm-1": 149, "part_pm_per_V": 0.54, "kinetic_energy": "53% on La, 30% on Sr and 13% on O"}]}, "r_pm_per_V": {"r23": -2.42, "r42": -2.13, "r13": 2.06, "r51": 1.93, "r11": 1.7, "r31": -1.25, "r62": -1.08, "r53": -1.03, "r33": -0.62, "r21": -0.42}, "electrons_parts_pm_per_V": {"r23": -0.54, "r42": -0.55, "r13": 0.53, "r51": 0.55, "r11": 0.37, "r31": -0.24}, "ions_parts_pm_per_V": {"r23": -1.88, "r42": -1.58, "r13": 1.53, "r51": 1.38, "r11": 1.34, "r31": -1.0}, "refractive_indices_for_light_polarised": {"at θ = 13° from z and φ = 0° from x": 1.938, "along b": 1.955, "at θ = 77° from z and φ = 180° from x": 1.964}}, "ground_state": {"method": "r²SCAN", "program": "dft", "energy_above_hull_meV_per_atom": 0, "magnetic_order": "none"}, "notes_on_the_results": {"notes": ["The electrons' response keeps r²SCAN's own gap, which is about 4.7 eV on its k-mesh, though a mesh can miss the band edges. The cell is clamped, as above its acoustic resonances, so the part that a piezoelectric strain adds is left out.", "The product n³r is largest for about the same light and field as r."]}, "run_times": {"this_property": ["r²SCAN DFPT Raman tensors and χ⁽²⁾ with their ground state (20 atoms, 18 k-points, further k-points of its own for the field's response): 68 s on 16 vCPUs (AMD EPYC).", "r²SCAN DFPT Γ-point phonons, permittivity and Born charges with their ground state (20 atoms, 36 k-points, further k-points of its own for the field's response): 54 s on 16 vCPUs (AMD EPYC).", "Together these used 33 vCPU-minutes."]}}